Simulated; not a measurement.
{"formula": "PdAuTeO6", "space_group": "C2/c", "property": "lattice thermal conductivity", "of": {"temperature_K": 600}, "method": {"name": "the phonons' Boltzmann equation with three-phonon, four-phonon and isotope scattering but none by spins, and wave-like tunnelling between branches, on forces from r²SCAN", "program": "The DFT code, phono3py 4.13 and FourPhonon 1.3, with our own scripts for the force constants", "known_error": "In our test of r²SCAN near 300 K on 44 crystals that are bonded in three dimensions, it lay typically 13% above single crystals' measured values and 50% above polycrystals', and one in ten was off by a factor of 2. None of those was a metal or a magnet, or held hydrogen."}, "notes": ["The crystal is taken as perfectly ordered, and any mixing of its elements on one kind of site, as in a solid solution, would usually lower the conductivity, and greatly if their masses differ widely.", "The conductivity is a mean over directions, for the perfect lattice as it is at 0 K, whether or not that survives to this temperature.", "The force constants were fitted to the forces in 38 randomly displaced supercells, with Born charges found by perturbation theory with PBEsol+U, on the crystal as relaxed in that, with a U of 2.5 eV on Au.", "The forces are those of the antiferromagnetic state that was calculated, at 0 K. Heat that the spins carry is left out, and so is their scattering of phonons. That scattering would lower the lattice's part, above all where the spins are disordered. In our test at 300 K, MnF₂, MnO and MnTe, and NiO and Fe₂O₃ with a U, came out at 0.7 to 1.4 times their measured conductivities, but Cr₂O₃ at 3.4 times.", "The strongest bonds set the cubic forces' share, which says little of a loosely held atom.", "The carriers' medians are weighted by the heat that each mode carries, and that of the free path needn't be the product of the other two. These medians follow whichever modes still carry the heat, so more scattering can raise them.", "The carriers' speed along a direction is only its part that way, and the figures that name no direction are of the mean.", "Branches are counted from the lowest at each wavevector.", "The phonons' mesh has 350 wavevectors, and a listed mode's share of the heat is that of all its equivalent wavevectors together. The modes nearest Γ also stand for the longer waves that the mesh misses, so their shares, and those of the lowest frequencies, depend on the mesh.", "Tunnelling between branches is in the conductivity, and is left out of the shares of the heat and of the medians.", "An element's sites are numbered in the order in which the structure lists them.", "The heat capacity and the diffusivity too are the vibrations' alone.", "Wavevectors q are in the reciprocal axes of the conventional cell.", "The values leave out spin–orbit coupling.", "The remaining notes are on the crystal's structure and ground state.", "r²SCAN can choose the wrong magnetic order, or give one to a crystal that really has none."], "caution": "The crystal's structure or ground state is in some doubt; see the notes after the results.", "values": {"conductivity_W_per_m_K": 5.1, "conductivity_by_axis_W_per_m_K": {"a": 6.1, "b": 6.5, "c": 2.7}, "principal_conductivities_W_per_m_K": [2.7, 6.2, 6.5], "isotopically_pure_conductivity_W_per_m_K": 5.2, "conductivity_in_100_nm_grains_W_per_m_K": 3.8, "conductivity_by_axis_within_one_100_nm_grain_W_per_m_K": {"a": 4.6, "b": 4.6, "c": 2.1}, "frequency_below_which_heat_is_carried_in_100_nm_grains_cm-1": {"50%": 72, "90%": 183}, "percent_of_heat_by_the_lowest_three_branches_in_100_nm_grains": 51, "lattice_thermal_diffusivity_mm2_per_s": 1.7, "isochoric_heat_capacity_MJ_per_m3_K": 3.05, "heat_carriers": {"median_free_path_nm": 22, "median_speed_km_per_s": 2.4, "median_lifetime_ps": 10, "percent_of_heat_capacity_that_carries_half_the_heat": 1.4}, "heat_carriers_along_the_best_direction": {"median_speed_km_per_s": 1.9, "median_lifetime_ps": 10, "percent_of_heat_capacity_that_carries_half_the_heat": 0.8}, "heat_carriers_along_the_worst_direction": {"median_speed_km_per_s": 1.4, "median_lifetime_ps": 11, "percent_of_heat_capacity_that_carries_half_the_heat": 0.64}, "frequency_below_which_heat_is_carried_cm-1": {"50%": 62, "90%": 172}, "percent_of_heat_by_frequency_cm-1": {"0 to 25": 7, "25 to 50": 30, "50 to 75": 28, "75 to 100": 11, "100 to 125": 8, "125 to 150": 4, "150 to 175": 4, "175 to 200": 3, "200 to 225": 1, "over 225": 5}, "percent_of_heat_by_branch": {"1": 17, "2": 23, "3": 21, "4": 6, "5": 6, "6": 4, "7 to 54": 23}, "modes_that_carry_the_most_heat": [{"branch": 3, "at": "q = (0, 1/5, 0)", "equivalent_wavevectors": 2, "frequency_cm-1": 39, "speed_km_per_s": 5.1, "lifetime_ps": 50, "percent_of_heat": 4.7}, {"branch": 3, "at": "q = (0, 1/5, 1/5)", "equivalent_wavevectors": 4, "frequency_cm-1": 45, "speed_km_per_s": 4.5, "lifetime_ps": 22, "percent_of_heat": 2.8}, {"branch": 2, "at": "q = (0, 1/5, 0)", "equivalent_wavevectors": 2, "frequency_cm-1": 22, "speed_km_per_s": 2.9, "lifetime_ps": 86, "percent_of_heat": 2.6}, {"branch": 3, "at": "q = (1/7, 0, 0)", "equivalent_wavevectors": 2, "frequency_cm-1": 53, "speed_km_per_s": 5.2, "lifetime_ps": 18, "percent_of_heat": 2.4}, {"branch": 2, "at": "q = (1/7, 0, 0)", "equivalent_wavevectors": 2, "frequency_cm-1": 28, "speed_km_per_s": 3.0, "lifetime_ps": 44, "percent_of_heat": 2.0}, {"branch": 2, "at": "q = (1/7, 1/5, 0)", "equivalent_wavevectors": 4, "frequency_cm-1": 33, "speed_km_per_s": 2.6, "lifetime_ps": 34, "percent_of_heat": 1.8}, {"branch": 3, "at": "q = (0, 0, 1/5)", "equivalent_wavevectors": 2, "frequency_cm-1": 28, "speed_km_per_s": 3.8, "lifetime_ps": 32, "percent_of_heat": 1.6}, {"branch": 3, "at": "q = (1/7, 0, −1/5)", "equivalent_wavevectors": 2, "frequency_cm-1": 53, "speed_km_per_s": 4.7, "lifetime_ps": 17, "percent_of_heat": 1.5}], "heat_capacity_weighted_anharmonic_linewidth_percent_of_frequency": 2.0, "cubic_forces_at_classical_thermal_displacements_percent_of_harmonic": 21, "four_phonon_percent_of_heat_carrying_phonons_scattering": 8, "tunnelling_percent_of_conductivity": 7}, "structure": {"cell": {"a": 5.094, "b": 9.191, "c": 9.672, "beta": 94.94}, "sites": [["Pd", "4e", 0, 0.3735, 0.25], ["Au", "4a", 0, 0, 0], ["Te", "4e", 0, 0.7044, 0.25], ["O", "8f", 0.1571, 0.4592, 0.8616], ["O", "8f", 0.19, 0.1462, 0.8661], ["O", "8f", 0.2039, 0.2213, 0.357]], "relaxed_in": "r²SCAN", "starting_structure": "a calculated one from the Alexandria database"}, "ground_state": {"method": "r²SCAN", "program": "dft", "energy_above_hull_meV_per_atom": 55, "magnetic_order": "antiferromagnetic", "kind_of_order_is_decided_in_this_method": false}, "notes_on_the_results": {"notes": ["The direction of the lowest principal value lies 6° from c.", "The conductivity would be 8% higher without four-phonon scattering, and 1% lower in the relaxation-time approximation.", "Our own correction for the longest sound waves, which phono3py's mesh samples poorly, gives 12% of the conductivity.", "The grains' walls are taken to scatter every phonon. The conductivity in grains includes 0.35 W/(m K) of tunnelling, which was calculated again with the walls' scattering added to the modes' widths. The values by axis within one grain include tunnelling.", "Tunnelling isn't calculated again for the mean values without four-phonon scattering and with one isotope of each element, but is held at 0.35 W/(m K).", "By the fitted force constants, the lowest optical mode at Γ is 64 cm⁻¹, moving the atoms mostly along a, with 41% of its kinetic energy on Te, 31% on Pd and 28% on O (11% on O3); and the lowest mode of the waves that double the cell, at q = (0, 0, 1/2), is 32 cm⁻¹, with 29% of its kinetic energy on Te, 27% on Au, 24% on Pd and 21% on O. Under 40 cm⁻¹ the fit can be off by tens of cm⁻¹, and can hide a weak instability. A mode can be low because its atoms are heavy, so these shares needn't show which atom is held most loosely.", "A separate calculation of its harmonic spectrum, by frozen waves, found no imaginary mode at its own wavevectors.", "The remaining notes are on the crystal's structure and ground state.", "The crystal's relaxation began in space group P-31c with 18 atoms in the primitive cell, and didn't keep that symmetry.", "The magnetic order is undecided, since the states that were compared may fill their orbitals differently.", "Against the structure on which the magnetic orders were first compared, the lowest one's relaxation strains the crystal by up to 4.8% and shifts atoms by up to 0.40 Å.", "The ground state's band edges weren't searched for again with spin–orbit coupling, so its gap with that may be too wide.", "Without a U, the gap in r²SCAN of a compound with moments on an open d shell can be several times too narrow."]}, "run_times": {"this_property": ["Drawing of randomly displaced supercells: 3 s on 4 vCPUs (AMD EPYC).", "r²SCAN single point, 42 runs (spin-polarised): from 90 s (108 atoms, 18 k-points) to 10 min (180 atoms, 12 k-points) on 16 vCPUs, summing to 2.9 h.", "r²SCAN single point, 2 runs (180 atoms, 32 k-points, spin-polarised): 5.2 to 13 min each on 32 vCPUs.", "PBEsol+U single point, 2 runs (36 atoms, 24 k-points, spin-polarised): 52 to 66 s each on 4 vCPUs (Intel Xeon).", "PBEsol+U single point, 2 runs (36 atoms, spin-polarised): 23 s (90 k-points) and 24 s (96 k-points) on 16 vCPUs (AMD EPYC).", "PBEsol+U search for the lowest filling of the orbitals (36 atoms, 6 k-points, spin-polarised, light settings): 41 s on 4 vCPUs (Intel Xeon).", "PBEsol+U relaxation (36 atoms, 54 k-points, spin-polarised, 6 steps): 62 s on 16 vCPUs (Intel Xeon).", "PBEsol+U single point with band energies, 2 runs (36 atoms, 90 k-points, spin-polarised): 44 s (bands at 48 k-points) and 48 s (bands at 121 k-points) on 16 vCPUs (AMD EPYC).", "PBEsol+U DFPT permittivity and Born charges with their ground state (36 atoms, 90 k-points, 300-point k-mesh for the density and further k-points of its own for the field's response, spin-polarised): 25 min on 32 vCPUs (Intel Xeon).", "phono3py and FourPhonon, phonon Boltzmann transport with three-phonon scattering and randomly sampled four-phonon processes, after a fit of force constants to given forces (18 atoms, 350 three-phonon q-points): 4.8 min on 16 vCPUs (AMD EPYC).", "Together these used 72 vCPU-hours."]}}